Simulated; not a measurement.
{"material": "amorphous B₀.₉Ti₀.₁O₁.₅₅ on GaN", "family": "amorphous insulators on GaN and silicon carbide", "design": {"channel": "GaN", "host": "B", "guest": "Ti", "share": 0.1, "nitrogen": 0}, "what": "one periodic stack of amorphous B₀.₉Ti₀.₁O₁.₅₅ and GaN(0001), with two interfaces", "formula": "Ga120Ti5B46H18N120O88", "method": "Quenched from the melt with the learned potential PET-MAD, and partly relaxed in r²SCAN with the channel's inner planes held. The barriers use this stack's line-up, HSE06 edges for the channel, and dielectric-dependent PBE0 edges for the vibrating glass. The channel is two mirrored halves, whose backs are capped with hydrogen and face each other across a gap.", "check_against_measurements": {"summary": "Barriers for holes were compared with 18 photoemission values from three groups, mostly of simple oxides on GaN. A change of insulator within one group's values was 0.63 eV off, against 1.03 eV for predicting no change, but among the metal oxides alone it was hardly better than predicting no change. Barriers for electrons failed the same check (1.6 eV off, no better than no change), and oxynitrides, the interface's own dipole and the other properties are unchecked.", "properties": {"barrier for holes": {"bar": "missed, with an error in a change of 0.63 eV, where 0.5 was allowed and predicting no change gives 1.03", "least_change_taken_as_resolved": "0.65 eV"}}, "failed": {"barrier for electrons": "an error in a change of 1.63 eV, against a bar of 0.50 and 1.60 for predicting no change"}}, "caveats": ["The hybrid's gaps of these glasses can miss those of real films by about 2 eV either way. Silica's is 9.9 eV against a measured 8.9 (Afanas'ev and Stesmans, 2000), and MgO's barriers on GaN are 2.3 eV for holes and 0.1 for electrons, against a measured 1.2 and 2.8 (Supardan and colleagues, 2019)."], "caution": "Some of these results are doubtful; see the notes after them.", "quench_ps": 13.8, "barriers_ev": {"electrons": 2.788, "holes": 2.729}, "r2scan_gap_at_one_k_point_ev": 2.391, "largest_force_left_ev_angstrom": 0.132, "structure_from_learned_potential": {"lattice_angstrom": [[9.567, 5.524, 0.0], [-9.567, 5.524, 0.0], [0.0, 0.0, 48.594]], "sites_fractional": [["Ga", 0.0028, 0.5053, 0.5748], ["Ga", 0.1574, 0.8309, 0.5775], ["Ga", 0.9966, 0.9976, 0.5768], ["Ga", 0.1481, 0.3235, 0.5762], ["Ga", 0.3267, 0.6627, 0.5778], ["Ga", 0.3393, 0.1695, 0.5758], ["Ga", 0.494, 0.491, 0.5789], ["Ga", 0.6648, 0.8317, 0.5785], ["Ga", 0.4947, 0.0012, 0.5767], ["Ga", 0.6818, 0.3398, 0.5784], ["Ga", 0.8189, 0.6531, 0.576], ["Ga", 0.8363, 0.179, 0.5787], ["N", 0.1688, 0.6738, 0.5632], ["N", 0.3243, 0.9971, 0.5639], ["N", 0.1686, 0.1667, 0.5648], ["N", 0.3251, 0.4924, 0.5658], ["N", 0.496, 0.8313, 0.5661], ["N", 0.5079, 0.3331, 0.5645], ["N", 0.6555, 0.661, 0.5643], ["N", 0.8307, 0.0029, 0.5657], ["N", 0.6628, 0.1616, 0.5633], ["N", 0.8379, 0.5004, 0.5616], ["N", 0.9878, 0.8253, 0.5643], ["N", 0.9956, 0.3387, 0.5614], ["Ga", 0.167, 0.6678, 0.5236], ["Ga", 0.3321, 0.9993, 0.5238], ["Ga", 0.1672, 0.1669, 0.524], ["Ga", 0.3325, 0.4991, 0.5247], ["Ga", 0.4998, 0.8331, 0.5248], ["Ga", 0.5025, 0.3341, 0.5242], ["Ga", 0.665, 0.6659, 0.5242], ["Ga", 0.8324, 0.0008, 0.5248], ["Ga", 0.6669, 0.1665, 0.524], ["Ga", 0.8336, 0.4994, 0.5228], ["Ga", 0.9983, 0.8316, 0.524], ["Ga", 0.9988, 0.3337, 0.5226], ["N", 0.0, 0.5, 0.5108], ["N", 0.1667, 0.8333, 0.5108], ["N", 0.0, 0.0, 0.5108], ["N", 0.1667, 0.3333, 0.5108], ["N", 0.3333, 0.6667, 0.5108], ["N", 0.3333, 0.1667, 0.5108], ["N", 0.5, 0.5, 0.5108], ["N", 0.6667, 0.8333, 0.5108], ["N", 0.5, 0.0, 0.5108], ["N", 0.6667, 0.3333, 0.5108], ["N", 0.8333, 0.6667, 0.5108], ["N", 0.8333, 0.1667, 0.5108], ["Ga", 0.0, 0.5, 0.4705], ["Ga", 0.1667, 0.8333, 0.4705], ["Ga", 0.0, 0.0, 0.4705], ["Ga", 0.1667, 0.3333, 0.4705], ["Ga", 0.3333, 0.6667, 0.4705], ["Ga", 0.3333, 0.1667, 0.4705], ["Ga", 0.5, 0.5, 0.4705], ["Ga", 0.6667, 0.8333, 0.4705], ["Ga", 0.5, 0.0, 0.4705], ["Ga", 0.6667, 0.3333, 0.4705], ["Ga", 0.8333, 0.6667, 0.4705], ["Ga", 0.8333, 0.1667, 0.4705], ["N", 0.1667, 0.6667, 0.4573], ["N", 0.3333, 1.0, 0.4573], ["N", 0.1667, 0.1667, 0.4573], ["N", 0.3333, 0.5, 0.4573], ["N", 0.5, 0.8333, 0.4573], ["N", 0.5, 0.3333, 0.4573], ["N", 0.6667, 0.6667, 0.4573], ["N", 0.8333, 1.0, 0.4573], ["N", 0.6667, 0.1667, 0.4573], ["N", 0.8333, 0.5, 0.4573], ["N", 0.0, 0.8333, 0.4573], ["N", 1.0, 0.3333, 0.4573], ["Ga", 0.1667, 0.6667, 0.417], ["Ga", 0.3333, 1.0, 0.417], ["Ga", 0.1667, 0.1667, 0.417], ["Ga", 0.3333, 0.5, 0.417], ["Ga", 0.5, 0.8333, 0.417], ["Ga", 0.5, 0.3333, 0.417], ["Ga", 0.6667, 0.6667, 0.417], ["Ga", 0.8333, 1.0, 0.417], ["Ga", 0.6667, 0.1667, 0.417], ["Ga", 0.8333, 0.5, 0.417], ["Ga", 0.0, 0.8333, 0.417], ["Ga", 1.0, 0.3333, 0.417], ["N", 0.0, 0.5, 0.4039], ["N", 0.1667, 0.8333, 0.4039], ["N", 0.0, 0.0, 0.4039], ["N", 0.1667, 0.3333, 0.4039], ["N", 0.3333, 0.6667, 0.4039], ["N", 0.3333, 0.1667, 0.4039], ["N", 0.5, 0.5, 0.4039], ["N", 0.6667, 0.8333, 0.4039], ["N", 0.5, 0.0, 0.4039], ["N", 0.6667, 0.3333, 0.4039], ["N", 0.8333, 0.6667, 0.4039], ["N", 0.8333, 0.1667, 0.4039], ["Ga", 0.0, 0.5, 0.3636], ["Ga", 0.1667, 0.8333, 0.3636], ["Ga", 0.0, 0.0, 0.3636], ["Ga", 0.1667, 0.3333, 0.3636], ["Ga", 0.3333, 0.6667, 0.3636], ["Ga", 0.3333, 0.1667, 0.3636], ["Ga", 0.5, 0.5, 0.3636], ["Ga", 0.6667, 0.8333, 0.3636], ["Ga", 0.5, 0.0, 0.3636], ["Ga", 0.6667, 0.3333, 0.3636], ["Ga", 0.8333, 0.6667, 0.3636], ["Ga", 0.8333, 0.1667, 0.3636], ["N", 0.1667, 0.6667, 0.3504], ["N", 0.3333, 1.0, 0.3504], ["N", 0.1667, 0.1667, 0.3504], ["N", 0.3333, 0.5, 0.3504], ["N", 0.5, 0.8333, 0.3504], ["N", 0.5, 0.3333, 0.3504], ["N", 0.6667, 0.6667, 0.3504], ["N", 0.8333, 1.0, 0.3504], ["N", 0.6667, 0.1667, 0.3504], ["N", 0.8333, 0.5, 0.3504], ["N", 0.0, 0.8333, 0.3504], ["N", 1.0, 0.3333, 0.3504], ["H", 0.3333, 1.0, 0.3294], ["H", 0.1667, 0.1667, 0.3294], ["H", 0.3333, 0.5, 0.3294], ["H", 0.5, 0.8333, 0.3294], ["H", 0.6667, 0.6667, 0.3294], ["H", 0.6667, 0.1667, 0.3294], ["H", 0.8333, 0.5, 0.3294], ["H", 0.0, 0.8333, 0.3294], ["H", 1.0, 0.3333, 0.3294], ["Ga", 0.9958, 0.4933, 0.0011], ["Ga", 0.165, 0.8267, 0.0001], ["Ga", 0.0022, 0.9975, 0.0002], ["Ga", 0.1629, 0.3268, 0.9995], ["Ga", 0.33, 0.666, 0.9998], ["Ga", 0.3306, 0.1647, 0.0004], ["Ga", 0.5016, 0.4974, 0.0001], ["Ga", 0.6633, 0.827, 0.0008], ["Ga", 0.4979, 0.0035, 0.9999], ["Ga", 0.6668, 0.3327, 0.0017], ["Ga", 0.8375, 0.6635, 0.9999], ["Ga", 0.8354, 0.1665, 0.9995], ["N", 0.1641, 0.6625, 0.014], ["N", 0.3263, 0.9949, 0.0134], ["N", 0.1645, 0.1652, 0.0145], ["N", 0.3322, 0.4978, 0.0115], ["N", 0.4992, 0.8337, 0.0124], ["N", 0.499, 0.3309, 0.0135], ["N", 0.6703, 0.6651, 0.0131], ["N", 0.8306, 0.9952, 0.012], ["N", 0.6689, 0.1657, 0.0129], ["N", 0.8316, 0.4968, 0.0146], ["N", 0.002, 0.8312, 0.0135], ["N", 0.0001, 0.3312, 0.0137], ["Ga", 0.1663, 0.6664, 0.0537], ["Ga", 0.3317, 0.9991, 0.0534], ["Ga", 0.1664, 0.1667, 0.0537], ["Ga", 0.3327, 0.4992, 0.0526], ["Ga", 0.4998, 0.8335, 0.0531], ["Ga", 0.4997, 0.333, 0.0535], ["Ga", 0.6679, 0.6665, 0.0534], ["Ga", 0.8335, 0.9997, 0.0529], ["Ga", 0.6675, 0.1666, 0.0532], ["Ga", 0.8334, 0.5, 0.0539], ["Ga", 0.0007, 0.8333, 0.0534], ["Ga", 0.0003, 0.3333, 0.0535], ["N", 0.0, 0.5, 0.0666], ["N", 0.1667, 0.8333, 0.0666], ["N", 0.0, 0.0, 0.0666], ["N", 0.1667, 0.3333, 0.0666], ["N", 0.3333, 0.6667, 0.0666], ["N", 0.3333, 0.1667, 0.0666], ["N", 0.5, 0.5, 0.0666], ["N", 0.6667, 0.8333, 0.0666], ["N", 0.5, 0.0, 0.0666], ["N", 0.6667, 0.3333, 0.0666], ["N", 0.8333, 0.6667, 0.0666], ["N", 0.8333, 0.1667, 0.0666], ["Ga", 0.0, 0.5, 0.1069], ["Ga", 0.1667, 0.8333, 0.1069], ["Ga", 0.0, 0.0, 0.1069], ["Ga", 0.1667, 0.3333, 0.1069], ["Ga", 0.3333, 0.6667, 0.1069], ["Ga", 0.3333, 0.1667, 0.1069], ["Ga", 0.5, 0.5, 0.1069], ["Ga", 0.6667, 0.8333, 0.1069], ["Ga", 0.5, 0.0, 0.1069], ["Ga", 0.6667, 0.3333, 0.1069], ["Ga", 0.8333, 0.6667, 0.1069], ["Ga", 0.8333, 0.1667, 0.1069], ["N", 0.1667, 0.6667, 0.1201], ["N", 0.3333, 1.0, 0.1201], ["N", 0.1667, 0.1667, 0.1201], ["N", 0.3333, 0.5, 0.1201], ["N", 0.5, 0.8333, 0.1201], ["N", 0.5, 0.3333, 0.1201], ["N", 0.6667, 0.6667, 0.1201], ["N", 0.8333, 1.0, 0.1201], ["N", 0.6667, 0.1667, 0.1201], ["N", 0.8333, 0.5, 0.1201], ["N", 0.0, 0.8333, 0.1201], ["N", 1.0, 0.3333, 0.1201], ["Ga", 0.1667, 0.6667, 0.1603], ["Ga", 0.3333, 1.0, 0.1603], ["Ga", 0.1667, 0.1667, 0.1603], ["Ga", 0.3333, 0.5, 0.1603], ["Ga", 0.5, 0.8333, 0.1603], ["Ga", 0.5, 0.3333, 0.1603], ["Ga", 0.6667, 0.6667, 0.1603], ["Ga", 0.8333, 1.0, 0.1603], ["Ga", 0.6667, 0.1667, 0.1603], ["Ga", 0.8333, 0.5, 0.1603], ["Ga", 0.0, 0.8333, 0.1603], ["Ga", 1.0, 0.3333, 0.1603], ["N", 0.0, 0.5, 0.1735], ["N", 0.1667, 0.8333, 0.1735], ["N", 0.0, 0.0, 0.1735], ["N", 0.1667, 0.3333, 0.1735], ["N", 0.3333, 0.6667, 0.1735], ["N", 0.3333, 0.1667, 0.1735], ["N", 0.5, 0.5, 0.1735], ["N", 0.6667, 0.8333, 0.1735], ["N", 0.5, 0.0, 0.1735], ["N", 0.6667, 0.3333, 0.1735], ["N", 0.8333, 0.6667, 0.1735], ["N", 0.8333, 0.1667, 0.1735], ["Ga", 0.0, 0.5, 0.2138], ["Ga", 0.1667, 0.8333, 0.2138], ["Ga", 0.0, 0.0, 0.2138], ["Ga", 0.1667, 0.3333, 0.2138], ["Ga", 0.3333, 0.6667, 0.2138], ["Ga", 0.3333, 0.1667, 0.2138], ["Ga", 0.5, 0.5, 0.2138], ["Ga", 0.6667, 0.8333, 0.2138], ["Ga", 0.5, 0.0, 0.2138], ["Ga", 0.6667, 0.3333, 0.2138], ["Ga", 0.8333, 0.6667, 0.2138], ["Ga", 0.8333, 0.1667, 0.2138], ["N", 0.1667, 0.6667, 0.227], ["N", 0.3333, 1.0, 0.227], ["N", 0.1667, 0.1667, 0.227], ["N", 0.3333, 0.5, 0.227], ["N", 0.5, 0.8333, 0.227], ["N", 0.5, 0.3333, 0.227], ["N", 0.6667, 0.6667, 0.227], ["N", 0.8333, 1.0, 0.227], ["N", 0.6667, 0.1667, 0.227], ["N", 0.8333, 0.5, 0.227], ["N", 0.0, 0.8333, 0.227], ["N", 1.0, 0.3333, 0.227], ["H", 0.3333, 1.0, 0.2479], ["H", 0.1667, 0.1667, 0.2479], ["H", 0.3333, 0.5, 0.2479], ["H", 0.5, 0.8333, 0.2479], ["H", 0.6667, 0.6667, 0.2479], ["H", 0.6667, 0.1667, 0.2479], ["H", 0.8333, 0.5, 0.2479], ["H", 0.0, 0.8333, 0.2479], ["H", 1.0, 0.3333, 0.2479], ["O", 0.317, 0.6238, 0.6832], ["B", 0.7613, 0.3089, 0.6361], ["O", 0.5563, 0.242, 0.711], ["O", 0.2972, 0.2895, 0.8616], ["O", 0.1426, 0.7539, 0.959], ["O", 0.9292, 0.1386, 0.6512], ["O", 0.2883, 0.2497, 0.9099], ["B", 0.6996, 0.8589, 0.6397], ["O", 0.1828, 0.2832, 0.6875], ["O", 0.936, 0.9609, 0.8377], ["B", 0.6087, 0.3302, 0.9423], ["B", 0.667, 0.1309, 0.8299], ["B", 0.5123, 0.0176, 0.9449], ["O", 0.8224, 0.0578, 0.7421], ["O", 0.402, 0.1698, 0.7809], ["O", 0.9652, 0.7533, 0.7385], ["B", 0.1872, 0.4815, 0.7913], ["O", 0.8279, 0.1718, 0.8973], ["O", 0.4365, 0.6969, 0.8818], ["O", 0.6061, 0.6328, 0.9196], ["B", 0.3353, 0.0985, 0.8047], ["B", 0.154, 0.5918, 0.6244], ["B", 0.7919, 0.1095, 0.6497], ["B", 0.509, 0.3257, 0.7208], ["O", 0.8144, 0.6588, 0.6475], ["O", 0.6707, 0.8941, 0.9158], ["O", 0.4045, 0.8888, 0.7798], ["B", 0.113, 0.0483, 0.7334], ["O", 0.9418, 0.0474, 0.8824], ["B", 0.1146, 0.5331, 0.8344], ["O", 0.3668, 0.3058, 0.6575], ["O", 0.7489, 0.4175, 0.647], ["O", 0.4762, 0.7074, 0.7247], ["O", 0.3946, 0.1945, 0.6166], ["O", 0.4431, 0.4322, 0.6151], ["O", 0.0826, 0.429, 0.6823], ["B", 0.2764, 0.8652, 0.7886], ["B", 0.9888, 0.2162, 0.9509], ["B", 0.1047, 0.6221, 0.7679], ["O", 0.1211, 0.2894, 0.9619], ["B", 0.7623, 0.7064, 0.6682], ["B", 0.4431, 0.1058, 0.6288], ["B", 0.5941, 0.6377, 0.9474], ["O", 0.325, 0.6902, 0.9625], ["O", 0.4812, 0.0252, 0.9185], ["O", 0.0612, 0.1328, 0.7393], ["Ti", 0.1458, 0.804, 0.6621], ["B", 0.0282, 0.8206, 0.715], ["O", 0.1008, 0.938, 0.6549], ["B", 0.3984, 0.6651, 0.705], ["B", 0.948, 0.1395, 0.7302], ["O", 0.0286, 0.0037, 0.9634], ["B", 0.536, 0.9756, 0.7898], ["O", 0.9864, 0.5135, 0.9636], ["O", 0.2086, 0.6602, 0.9201], ["O", 0.4702, 0.1231, 0.6562], ["O", 0.0628, 0.7529, 0.6952], ["O", 0.1442, 0.6205, 0.6537], ["B", 0.3419, 0.1691, 0.7566], ["B", 0.1815, 0.5552, 0.6741], ["B", 0.4438, 0.0161, 0.6739], ["O", 0.9796, 0.4685, 0.8237], ["O", 0.5493, 0.2988, 0.9193], ["O", 0.1762, 0.3525, 0.788], ["O", 0.1566, 0.7499, 0.7797], ["O", 0.148, 0.5848, 0.8603], ["B", 0.7043, 0.058, 0.7503], ["O", 0.2352, 0.418, 0.892], ["B", 0.9084, 0.6114, 0.741], ["O", 0.3708, 0.1213, 0.8716], ["O", 0.9986, 0.223, 0.605], ["O", 0.2635, 0.9558, 0.8059], ["B", 0.4044, 0.3186, 0.63], ["O", 0.0095, 0.2084, 0.8253], ["B", 0.7912, 0.1998, 0.8724], ["O", 0.317, 0.2049, 0.9647], ["O", 0.1662, 0.28, 0.6381], ["B", 0.1029, 0.2374, 0.8029], ["B", 0.0047, 0.0783, 0.823], ["B", 0.7657, 0.5344, 0.6336], ["O", 0.2837, 0.6399, 0.6148], ["O", 0.8667, 0.3338, 0.8629], ["O", 0.8964, 0.6743, 0.9639], ["O", 0.4674, 0.063, 0.9663], ["O", 0.3475, 0.1822, 0.8261], ["O", 0.6806, 0.3624, 0.9639], ["B", 0.8759, 0.9431, 0.8633], ["B", 0.0826, 0.9243, 0.6269], ["O", 0.7612, 0.2861, 0.6082], ["B", 0.2273, 0.6972, 0.9473], ["O", 0.9786, 0.5579, 0.7545], ["O", 0.5643, 0.4572, 0.7096], ["O", 0.5231, 0.0266, 0.6961], ["O", 0.5554, 0.0314, 0.8157], ["B", 0.2744, 0.3182, 0.8882], ["O", 0.5909, 0.9574, 0.955], ["O", 0.2162, 0.5436, 0.8169], ["O", 0.466, 0.0209, 0.6133], ["O", 0.7606, 0.6658, 0.6946], ["O", 0.6777, 0.7984, 0.615], ["O", 0.0621, 0.9562, 0.7118], ["O", 0.7579, 0.8204, 0.8684], ["O", 0.6432, 0.7784, 0.9595], ["O", 0.1286, 0.8349, 0.6163], ["O", 0.9993, 0.1624, 0.9248], ["B", 0.9965, 0.6406, 0.9605], ["O", 0.6878, 0.0983, 0.8564], ["O", 0.2158, 0.0067, 0.9235], ["O", 0.9677, 0.2366, 0.7104], ["O", 0.2197, 0.0545, 0.7487], ["O", 0.6892, 0.9793, 0.6436], ["O", 0.7572, 0.261, 0.8191], ["O", 0.1681, 0.5419, 0.7689], ["O", 0.8652, 0.1798, 0.9621], ["B", 0.6369, 0.8806, 0.9425], ["Ti", 0.6118, 0.7488, 0.8925], ["B", 0.703, 0.5501, 0.7111], ["O", 0.0289, 0.5233, 0.6123], ["B", 0.5784, 0.1335, 0.7149], ["B", 0.0783, 0.3123, 0.6938], ["B", 0.2375, 0.2885, 0.6621], ["O", 0.3263, 0.8897, 0.6695], ["O", 0.03, 0.9921, 0.6134], ["B", 0.8675, 0.3557, 0.835], ["B", 0.9166, 0.1224, 0.9017], ["O", 0.6503, 0.9977, 0.775], ["O", 0.7356, 0.5293, 0.6063], ["Ti", 0.2516, 0.5883, 0.8897], ["Ti", 0.1707, 0.1275, 0.9422], ["O", 0.7247, 0.8041, 0.663], ["O", 0.7685, 0.2181, 0.654], ["O", 0.7813, 0.5241, 0.7297], ["O", 0.4051, 0.283, 0.7395], ["B", 0.0273, 0.2076, 0.6317], ["O", 0.5364, 0.5256, 0.9631], ["B", 0.3367, 0.1942, 0.8535], ["O", 0.0919, 0.1061, 0.8003], ["O", 0.6509, 0.1292, 0.7368], ["Ti", 0.3809, 0.1179, 0.9086]]}, "structure_after_r2scan": {"lattice_angstrom": [[9.567, 5.524, 0.0], [-9.567, 5.524, 0.0], [0.0, 0.0, 48.594]], "sites_fractional": [["Ga", 0.0029, 0.5063, 0.5763], ["Ga", 0.1628, 0.8344, 0.5776], ["Ga", 0.0015, 0.9981, 0.5767], ["Ga", 0.1528, 0.3259, 0.5765], ["Ga", 0.3287, 0.6653, 0.5783], ["Ga", 0.3429, 0.1715, 0.5756], ["Ga", 0.4996, 0.4957, 0.5778], ["Ga", 0.6669, 0.8344, 0.5789], ["Ga", 0.4987, 0.0013, 0.5776], ["Ga", 0.6769, 0.3363, 0.5774], ["Ga", 0.8297, 0.664, 0.5768], ["Ga", 0.8456, 0.1734, 0.5764], ["N", 0.1688, 0.6736, 0.5636], ["N", 0.3305, 0.0001, 0.5639], ["N", 0.172, 0.1684, 0.5647], ["N", 0.3284, 0.4953, 0.5661], ["N", 0.4981, 0.8326, 0.5658], ["N", 0.5089, 0.3349, 0.5634], ["N", 0.662, 0.6658, 0.5647], ["N", 0.8355, 0.001, 0.5648], ["N", 0.671, 0.1638, 0.5646], ["N", 0.8364, 0.5017, 0.5631], ["N", 0.9964, 0.8303, 0.5635], ["N", 0.9997, 0.3418, 0.5614], ["Ga", 0.1669, 0.6678, 0.5239], ["Ga", 0.3324, 0.9994, 0.5238], ["Ga", 0.1676, 0.167, 0.524], ["Ga", 0.3326, 0.4995, 0.5248], ["Ga", 0.4998, 0.8332, 0.5249], ["Ga", 0.502, 0.3341, 0.5236], ["Ga", 0.6661, 0.6666, 0.5245], ["Ga", 0.8331, 0.9998, 0.5242], ["Ga", 0.6674, 0.1664, 0.5243], ["Ga", 0.8339, 0.5, 0.5237], ["Ga", 0.9995, 0.8322, 0.5238], ["Ga", 0.9996, 0.3348, 0.5226], ["N", 0.0, 0.5, 0.5108], ["N", 0.1667, 0.8333, 0.5108], ["N", 0.0, 0.0, 0.5108], ["N", 0.1667, 0.3333, 0.5108], ["N", 0.3333, 0.6667, 0.5108], ["N", 0.3333, 0.1667, 0.5108], ["N", 0.5, 0.5, 0.5108], ["N", 0.6667, 0.8333, 0.5108], ["N", 0.5, 0.0, 0.5108], ["N", 0.6667, 0.3333, 0.5108], ["N", 0.8333, 0.6667, 0.5108], ["N", 0.8333, 0.1667, 0.5108], ["Ga", 0.0, 0.5, 0.4705], ["Ga", 0.1667, 0.8333, 0.4705], ["Ga", 0.0, 0.0, 0.4705], ["Ga", 0.1667, 0.3333, 0.4705], ["Ga", 0.3333, 0.6667, 0.4705], ["Ga", 0.3333, 0.1667, 0.4705], ["Ga", 0.5, 0.5, 0.4705], ["Ga", 0.6667, 0.8333, 0.4705], ["Ga", 0.5, 0.0, 0.4705], ["Ga", 0.6667, 0.3333, 0.4705], ["Ga", 0.8333, 0.6667, 0.4705], ["Ga", 0.8333, 0.1667, 0.4705], ["N", 0.1667, 0.6667, 0.4573], ["N", 0.3333, 1.0, 0.4573], ["N", 0.1667, 0.1667, 0.4573], ["N", 0.3333, 0.5, 0.4573], ["N", 0.5, 0.8333, 0.4573], ["N", 0.5, 0.3333, 0.4573], ["N", 0.6667, 0.6667, 0.4573], ["N", 0.8333, 1.0, 0.4573], ["N", 0.6667, 0.1667, 0.4573], ["N", 0.8333, 0.5, 0.4573], ["N", 0.0, 0.8333, 0.4573], ["N", 1.0, 0.3333, 0.4573], ["Ga", 0.1667, 0.6667, 0.417], ["Ga", 0.3333, 1.0, 0.417], ["Ga", 0.1667, 0.1667, 0.417], ["Ga", 0.3333, 0.5, 0.417], ["Ga", 0.5, 0.8333, 0.417], ["Ga", 0.5, 0.3333, 0.417], ["Ga", 0.6667, 0.6667, 0.417], ["Ga", 0.8333, 1.0, 0.417], ["Ga", 0.6667, 0.1667, 0.417], ["Ga", 0.8333, 0.5, 0.417], ["Ga", 0.0, 0.8333, 0.417], ["Ga", 1.0, 0.3333, 0.417], ["N", 0.0, 0.5, 0.4039], ["N", 0.1667, 0.8333, 0.4039], ["N", 0.0, 0.0, 0.4039], ["N", 0.1667, 0.3333, 0.4039], ["N", 0.3333, 0.6667, 0.4039], ["N", 0.3333, 0.1667, 0.4039], ["N", 0.5, 0.5, 0.4039], ["N", 0.6667, 0.8333, 0.4039], ["N", 0.5, 0.0, 0.4039], ["N", 0.6667, 0.3333, 0.4039], ["N", 0.8333, 0.6667, 0.4039], ["N", 0.8333, 0.1667, 0.4039], ["Ga", 0.0, 0.5, 0.3636], ["Ga", 0.1667, 0.8333, 0.3636], ["Ga", 0.0, 0.0, 0.3636], ["Ga", 0.1667, 0.3333, 0.3636], ["Ga", 0.3333, 0.6667, 0.3636], ["Ga", 0.3333, 0.1667, 0.3636], ["Ga", 0.5, 0.5, 0.3636], ["Ga", 0.6667, 0.8333, 0.3636], ["Ga", 0.5, 0.0, 0.3636], ["Ga", 0.6667, 0.3333, 0.3636], ["Ga", 0.8333, 0.6667, 0.3636], ["Ga", 0.8333, 0.1667, 0.3636], ["N", 0.1667, 0.6667, 0.3504], ["N", 0.3333, 1.0, 0.3504], ["N", 0.1667, 0.1667, 0.3504], ["N", 0.3333, 0.5, 0.3504], ["N", 0.5, 0.8333, 0.3504], ["N", 0.5, 0.3333, 0.3504], ["N", 0.6667, 0.6667, 0.3504], ["N", 0.8333, 1.0, 0.3504], ["N", 0.6667, 0.1667, 0.3504], ["N", 0.8333, 0.5, 0.3504], ["N", 0.0, 0.8333, 0.3504], ["N", 1.0, 0.3333, 0.3504], ["H", 0.3333, 1.0, 0.3294], ["H", 0.1667, 0.1667, 0.3294], ["H", 0.3333, 0.5, 0.3294], ["H", 0.5, 0.8333, 0.3294], ["H", 0.6667, 0.6667, 0.3294], ["H", 0.6667, 0.1667, 0.3294], ["H", 0.8333, 0.5, 0.3294], ["H", 0.0, 0.8333, 0.3294], ["H", 1.0, 0.3333, 0.3294], ["Ga", 0.9974, 0.496, 0.0012], ["Ga", 0.1662, 0.8298, 0.0006], ["Ga", 0.0035, 0.9994, 0.0002], ["Ga", 0.1632, 0.3287, 0.9996], ["Ga", 0.3306, 0.6687, 0.0002], ["Ga", 0.3315, 0.167, 0.0003], ["Ga", 0.5031, 0.5012, 0.9993], ["Ga", 0.6646, 0.8302, 0.0007], ["Ga", 0.4976, 0.0047, 0.9998], ["Ga", 0.6674, 0.3345, 0.0016], ["Ga", 0.8378, 0.6657, 0.0002], ["Ga", 0.8358, 0.1684, 0.9996], ["N", 0.1648, 0.6646, 0.0144], ["N", 0.3276, 0.9979, 0.0137], ["N", 0.1655, 0.1673, 0.0145], ["N", 0.3334, 0.5, 0.0113], ["N", 0.5006, 0.8363, 0.0125], ["N", 0.5003, 0.3344, 0.0132], ["N", 0.6711, 0.6681, 0.013], ["N", 0.8321, 0.9976, 0.012], ["N", 0.6689, 0.1672, 0.0128], ["N", 0.8324, 0.4987, 0.0145], ["N", 0.0024, 0.8331, 0.0136], ["N", 0.0006, 0.3335, 0.0138], ["Ga", 0.1662, 0.6665, 0.0539], ["Ga", 0.3318, 0.9996, 0.0535], ["Ga", 0.1665, 0.1669, 0.0537], ["Ga", 0.3329, 0.4994, 0.0526], ["Ga", 0.5, 0.8341, 0.0531], ["Ga", 0.4998, 0.3335, 0.0533], ["Ga", 0.6679, 0.6668, 0.0533], ["Ga", 0.8336, 0.9999, 0.0529], ["Ga", 0.6674, 0.1668, 0.0532], ["Ga", 0.8335, 0.5002, 0.0539], ["Ga", 0.0007, 0.8336, 0.0535], ["Ga", 0.0004, 0.3337, 0.0535], ["N", 0.0, 0.5, 0.0666], ["N", 0.1667, 0.8333, 0.0666], ["N", 0.0, 0.0, 0.0666], ["N", 0.1667, 0.3333, 0.0666], ["N", 0.3333, 0.6667, 0.0666], ["N", 0.3333, 0.1667, 0.0666], ["N", 0.5, 0.5, 0.0666], ["N", 0.6667, 0.8333, 0.0666], ["N", 0.5, 0.0, 0.0666], ["N", 0.6667, 0.3333, 0.0666], ["N", 0.8333, 0.6667, 0.0666], ["N", 0.8333, 0.1667, 0.0666], ["Ga", 0.0, 0.5, 0.1069], ["Ga", 0.1667, 0.8333, 0.1069], ["Ga", 0.0, 0.0, 0.1069], ["Ga", 0.1667, 0.3333, 0.1069], ["Ga", 0.3333, 0.6667, 0.1069], ["Ga", 0.3333, 0.1667, 0.1069], ["Ga", 0.5, 0.5, 0.1069], ["Ga", 0.6667, 0.8333, 0.1069], ["Ga", 0.5, 0.0, 0.1069], ["Ga", 0.6667, 0.3333, 0.1069], ["Ga", 0.8333, 0.6667, 0.1069], ["Ga", 0.8333, 0.1667, 0.1069], ["N", 0.1667, 0.6667, 0.1201], ["N", 0.3333, 1.0, 0.1201], ["N", 0.1667, 0.1667, 0.1201], ["N", 0.3333, 0.5, 0.1201], ["N", 0.5, 0.8333, 0.1201], ["N", 0.5, 0.3333, 0.1201], ["N", 0.6667, 0.6667, 0.1201], ["N", 0.8333, 1.0, 0.1201], ["N", 0.6667, 0.1667, 0.1201], ["N", 0.8333, 0.5, 0.1201], ["N", 0.0, 0.8333, 0.1201], ["N", 1.0, 0.3333, 0.1201], ["Ga", 0.1667, 0.6667, 0.1603], ["Ga", 0.3333, 1.0, 0.1603], ["Ga", 0.1667, 0.1667, 0.1603], ["Ga", 0.3333, 0.5, 0.1603], ["Ga", 0.5, 0.8333, 0.1603], ["Ga", 0.5, 0.3333, 0.1603], ["Ga", 0.6667, 0.6667, 0.1603], ["Ga", 0.8333, 1.0, 0.1603], ["Ga", 0.6667, 0.1667, 0.1603], ["Ga", 0.8333, 0.5, 0.1603], ["Ga", 0.0, 0.8333, 0.1603], ["Ga", 1.0, 0.3333, 0.1603], ["N", 0.0, 0.5, 0.1735], ["N", 0.1667, 0.8333, 0.1735], ["N", 0.0, 0.0, 0.1735], ["N", 0.1667, 0.3333, 0.1735], ["N", 0.3333, 0.6667, 0.1735], ["N", 0.3333, 0.1667, 0.1735], ["N", 0.5, 0.5, 0.1735], ["N", 0.6667, 0.8333, 0.1735], ["N", 0.5, 0.0, 0.1735], ["N", 0.6667, 0.3333, 0.1735], ["N", 0.8333, 0.6667, 0.1735], ["N", 0.8333, 0.1667, 0.1735], ["Ga", 0.0, 0.5, 0.2138], ["Ga", 0.1667, 0.8333, 0.2138], ["Ga", 0.0, 0.0, 0.2138], ["Ga", 0.1667, 0.3333, 0.2138], ["Ga", 0.3333, 0.6667, 0.2138], ["Ga", 0.3333, 0.1667, 0.2138], ["Ga", 0.5, 0.5, 0.2138], ["Ga", 0.6667, 0.8333, 0.2138], ["Ga", 0.5, 0.0, 0.2138], ["Ga", 0.6667, 0.3333, 0.2138], ["Ga", 0.8333, 0.6667, 0.2138], ["Ga", 0.8333, 0.1667, 0.2138], ["N", 0.1667, 0.6667, 0.227], ["N", 0.3333, 1.0, 0.227], ["N", 0.1667, 0.1667, 0.227], ["N", 0.3333, 0.5, 0.227], ["N", 0.5, 0.8333, 0.227], ["N", 0.5, 0.3333, 0.227], ["N", 0.6667, 0.6667, 0.227], ["N", 0.8333, 1.0, 0.227], ["N", 0.6667, 0.1667, 0.227], ["N", 0.8333, 0.5, 0.227], ["N", 0.0, 0.8333, 0.227], ["N", 1.0, 0.3333, 0.227], ["H", 0.3333, 1.0, 0.2479], ["H", 0.1667, 0.1667, 0.2479], ["H", 0.3333, 0.5, 0.2479], ["H", 0.5, 0.8333, 0.2479], ["H", 0.6667, 0.6667, 0.2479], ["H", 0.6667, 0.1667, 0.2479], ["H", 0.8333, 0.5, 0.2479], ["H", 0.0, 0.8333, 0.2479], ["H", 1.0, 0.3333, 0.2479], ["O", 0.2368, 0.6572, 0.699], ["B", 0.7643, 0.3574, 0.6383], ["O", 0.5976, 0.3132, 0.7071], ["O", 0.3205, 0.3339, 0.8644], ["O", 0.1438, 0.763, 0.9605], ["O", 0.9552, 0.1816, 0.653], ["O", 0.2914, 0.2677, 0.9116], ["B", 0.7165, 0.9132, 0.6377], ["O", 0.2055, 0.2905, 0.6845], ["O", 0.942, 0.9979, 0.8349], ["B", 0.6127, 0.3448, 0.9423], ["B", 0.6933, 0.1782, 0.8287], ["B", 0.5138, 0.0286, 0.9443], ["O", 0.8938, 0.17, 0.7487], ["O", 0.448, 0.2424, 0.7827], ["O", 0.0268, 0.8371, 0.7389], ["B", 0.1979, 0.5251, 0.7926], ["O", 0.8443, 0.2004, 0.8965], ["O", 0.4541, 0.722, 0.8838], ["O", 0.6218, 0.6503, 0.9192], ["B", 0.3743, 0.1663, 0.8054], ["B", 0.1579, 0.6047, 0.6252], ["B", 0.8244, 0.1677, 0.6476], ["B", 0.5675, 0.4055, 0.7194], ["O", 0.8014, 0.6963, 0.6571], ["O", 0.6927, 0.9139, 0.9159], ["O", 0.4335, 0.9594, 0.7766], ["B", 0.1779, 0.123, 0.731], ["O", 0.9493, 0.0689, 0.8809], ["B", 0.1347, 0.576, 0.8362], ["O", 0.3929, 0.3206, 0.6557], ["O", 0.776, 0.4738, 0.6508], ["O", 0.4419, 0.718, 0.7304], ["O", 0.4103, 0.2039, 0.6152], ["O", 0.48, 0.4498, 0.6145], ["O", 0.1343, 0.4494, 0.6717], ["B", 0.3096, 0.9305, 0.7888], ["B", 0.988, 0.2198, 0.951], ["B", 0.1192, 0.679, 0.7725], ["O", 0.1199, 0.2922, 0.9623], ["B", 0.7723, 0.7787, 0.6731], ["B", 0.4661, 0.1214, 0.6275], ["B", 0.6048, 0.6516, 0.947], ["O", 0.326, 0.6982, 0.9633], ["O", 0.4897, 0.05, 0.9182], ["O", 0.1079, 0.188, 0.7389], ["Ti", 0.187, 0.8499, 0.6626], ["B", 0.079, 0.8903, 0.7137], ["O", 0.1551, 0.989, 0.652], ["B", 0.3432, 0.6876, 0.7153], ["B", 0.0073, 0.2187, 0.7321], ["O", 0.0309, 0.0072, 0.9634], ["B", 0.5662, 0.0472, 0.786], ["O", 0.9922, 0.5212, 0.9637], ["O", 0.2179, 0.6862, 0.9208], ["O", 0.509, 0.1548, 0.6541], ["O", 0.0838, 0.8053, 0.6934], ["O", 0.158, 0.6553, 0.6537], ["B", 0.4084, 0.2526, 0.7569], ["B", 0.1745, 0.5831, 0.6755], ["B", 0.4828, 0.0622, 0.675], ["O", 0.0, 0.5183, 0.8256], ["O", 0.5522, 0.3224, 0.9195], ["O", 0.19, 0.3977, 0.7879], ["O", 0.19, 0.8072, 0.7842], ["O", 0.1686, 0.6211, 0.8624], ["B", 0.7662, 0.163, 0.749], ["O", 0.2438, 0.4441, 0.896], ["B", 0.9406, 0.6993, 0.7455], ["O", 0.3812, 0.1537, 0.8713], ["O", 0.0061, 0.2284, 0.605], ["O", 0.3001, 0.024, 0.8058], ["B", 0.432, 0.3324, 0.6285], ["O", 0.0221, 0.2482, 0.8244], ["B", 0.813, 0.2351, 0.8716], ["O", 0.3189, 0.2098, 0.9647], ["O", 0.185, 0.2698, 0.6351], ["B", 0.1194, 0.281, 0.8026], ["B", 0.0185, 0.1189, 0.8217], ["B", 0.7932, 0.5963, 0.6393], ["O", 0.2872, 0.653, 0.6153], ["O", 0.8877, 0.3722, 0.8638], ["O", 0.8944, 0.6755, 0.9639], ["O", 0.4626, 0.0624, 0.9664], ["O", 0.3823, 0.2461, 0.8272], ["O", 0.6826, 0.3615, 0.9638], ["B", 0.8831, 0.971, 0.8608], ["B", 0.1025, 0.9441, 0.6259], ["O", 0.708, 0.31, 0.613], ["B", 0.2317, 0.7118, 0.9483], ["O", 0.9903, 0.6313, 0.761], ["O", 0.6136, 0.5338, 0.7073], ["O", 0.5678, 0.0922, 0.6971], ["O", 0.5847, 0.0833, 0.8133], ["B", 0.2858, 0.3472, 0.8911], ["O", 0.5902, 0.9643, 0.9535], ["O", 0.2339, 0.584, 0.8184], ["O", 0.4646, 0.0169, 0.6139], ["O", 0.7832, 0.7712, 0.7013], ["O", 0.6737, 0.8263, 0.616], ["O", 0.1348, 0.0293, 0.7096], ["O", 0.7674, 0.8452, 0.8659], ["O", 0.6494, 0.7906, 0.9592], ["O", 0.142, 0.8487, 0.6163], ["O", 0.9985, 0.1674, 0.9249], ["B", 0.9976, 0.646, 0.9609], ["O", 0.7145, 0.1369, 0.8543], ["O", 0.2205, 0.0216, 0.9222], ["O", 0.0263, 0.3055, 0.7101], ["O", 0.293, 0.1438, 0.7453], ["O", 0.7266, 0.0454, 0.6357], ["O", 0.7795, 0.3126, 0.8197], ["O", 0.1667, 0.5847, 0.7716], ["O", 0.8642, 0.1817, 0.9623], ["B", 0.647, 0.8949, 0.942], ["Ti", 0.6307, 0.7693, 0.8921], ["B", 0.736, 0.6472, 0.715], ["O", 0.0329, 0.5217, 0.6139], ["B", 0.6335, 0.2146, 0.7118], ["B", 0.1179, 0.3422, 0.6891], ["B", 0.2596, 0.2916, 0.6592], ["O", 0.3642, 0.9328, 0.6735], ["O", 0.0253, 0.9898, 0.6136], ["B", 0.8885, 0.4027, 0.8363], ["B", 0.9237, 0.1406, 0.9008], ["O", 0.6794, 0.0874, 0.7698], ["O", 0.8138, 0.6219, 0.6124], ["Ti", 0.2681, 0.6167, 0.8914], ["Ti", 0.1713, 0.1351, 0.9425], ["O", 0.7441, 0.8781, 0.6631], ["O", 0.8097, 0.2799, 0.653], ["O", 0.8066, 0.6275, 0.7363], ["O", 0.4886, 0.3727, 0.7425], ["B", 0.0447, 0.2195, 0.6315], ["O", 0.5458, 0.538, 0.9625], ["B", 0.3597, 0.241, 0.8547], ["O", 0.1155, 0.1528, 0.8004], ["O", 0.7326, 0.234, 0.7305], ["Ti", 0.3866, 0.14, 0.9083]]}, "definitions": "The barrier for holes is the channel's valence edge less the insulator's, and that for electrons is the insulator's conduction edge less the channel's. By our own rule, the glass's valence edge passes over one filled level for every 20 anions, which in oxides usually puts it 0.2 to 0.7 eV under the highest, and with nitrogen can put it further. Its conduction edge passes over up to as many empty levels that are spread over fewer than ten atoms.", "notes_on_the_results": {"known_limit": "Against 12 measured cases on GaN and SiC, ten of this method's conduction edges were within about 0.8 eV, as often high as low. MgO's was about 3 eV too low, and that of an oxide of Al and Ti 1.5 eV too high. So a change in the barrier for electrons between insulators was no better than predicting none. "}, "run_times": ["r²SCAN and HSE06 on the channel's crystal (4 atoms): 11 s on 16 vCPUs (Intel Xeon).", "melt, quench and vibrations of the glass with PET-MAD, 6 runs (130 atoms): 2,050 to 2,421 s each on 4 vCPUs (Intel Xeon).", "r²SCAN relaxation of the glass in the DFT code, 6 runs (130 atoms): 234 to 874 s each on 16 vCPUs (AMD EPYC).", "levels of the glass in the DFT code, once with HSE06 and twice with dielectric-dependent PBE0, 6 runs (130 atoms): 256 to 439 s each on 16 vCPUs (AMD EPYC).", "melt and quench of the insulator on the channel with PET-MAD, 10 runs (307 atoms): 1,335 to 2,073 s each on 16 vCPUs (AMD EPYC, Intel Xeon).", "r²SCAN relaxation of the stack in the DFT code, 10 runs (397 atoms): 421 to 1,012 s each on 16 vCPUs (AMD EPYC, Intel Xeon)."]}